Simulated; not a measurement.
{"formula": "Ba3La2Ti2Nb2O15", "space_group": "P-3m1", "property": "band gap", "method": {"name": "HSE06, without phonons or spin–orbit coupling, but for the values that name the coupling", "program": "dft"}, "values": {"band_gap_eV": 4.03, "gap_type": "indirect, but nearly direct", "valence_top_at": "A", "conduction_bottom_at": "Γ", "least_direct_gap_eV": 4.04, "least_direct_gap_at": "A", "band_gap_with_spin_orbit_eV": 4.02}, "structure": {"cell": {"a": 5.666, "c": 11.586}, "sites": [["Ba", "1a", 0, 0, 0], ["Ba", "2d", "1/3", "2/3", 0.4231], ["La", "2d", "1/3", "2/3", 0.7877], ["Ti", "2d", "1/3", "2/3", 0.0976], ["Nb", "2c", 0, 0, 0.3078], ["O", "3e", 0.5, 0, 0], ["O", "6i", 0.169, 0.831, 0.1927], ["O", "6i", 0.1706, 0.8294, 0.6197]], "relaxed_in": "r²SCAN", "starting_structure": "a calculated one from the Materials Project"}, "ground_state": {"method": "r²SCAN", "program": "dft", "energy_above_hull_meV_per_atom": 28, "band_gap_eV": 2.95, "magnetic_order": "none"}, "notes_on_the_results": {"notes": ["At their nearest, the two edges' k-points lie 0.27 Å⁻¹ apart.", "The gap with spin–orbit coupling is HSE06's, less the 0.01 eV that the coupling takes from the gap in r²SCAN on this structure."], "on_the_method": {"known_error": "In our tests on 35 oxides of early transition metals to which it gave over 4 eV, HSE06's gap was always wider than the measured one, mostly an edge of absorption, by 1.0 eV on average."}}, "run_times": {"this_property": ["HSE06 single point with band energies (24 atoms, 36 k-points, bands at 3 k-points): 42 s on 16 vCPUs (AMD EPYC).", "r²SCAN+SOC single point with band energies (24 atoms, 36 k-points, with a search for the band edges over many further k-points): 52 s on 16 vCPUs (AMD EPYC).", "Together these used 25 vCPU-minutes.", "Of these, the runs added for a study of the band edges with spin–orbit coupling (methods run: r²SCAN+SOC) used 14 vCPU-minutes.", "A calculation may also rest on runs that weren't added for it."]}}